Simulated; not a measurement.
{"material": "amorphous Ga₂O₃ on monolayer MoSe₂", "family": "amorphous insulators on monolayer channels", "design": {"channel": "MoSe2", "host": "Ga", "guest": null, "share": 0.3, "nitrogen": 0}, "what": "one periodic stack of amorphous Ga₂O₃ and monolayer MoSe₂, with two interfaces", "formula": "Ga58Mo12H8O91Se24", "method": "A stack is periodic, with one perfect trigonal prismatic sheet of 12 formula units between the two faces of a film of the insulator. The film was melted and quenched alone by the learned potential PET-MAD, with every mass set to 25 u, and four hydrogens on each face, which extra anions balance (two H₂O in an oxide). Restraints kept it within 21 Å, the anions apart, and each hydrogen on an anion near its face. That potential, with D3's dispersion, laid the sheet on the film and set the stack's height. Then r²SCAN+rVV10 relaxed its atoms for up to about eight steps at Γ, and r²SCAN at one other k-point lined up the sheet and the film's middle by the potentials at their atoms. The insulator's edges are medians over 6 cells of the glass alone, which PET-MAD quenched and r²SCAN relaxed. They are from PBE0 with 1/ε∞ of exact exchange, in one snapshot of PET-MAD's zero-point and 300 K vibrations. The sheet is cut from the 2H crystal, as r²SCAN+rVV10 relaxes that. Its edges are the free sheet's in HSE06, each moved as spin–orbit coupling moves r²SCAN's. The code is our DFT code, but for the crystal, the spin–orbit shifts and the glass's ε∞, which are VASP's.", "check_against_measurements": {"summary": "This method failed its check, against 20 barriers for holes by photoemission on MoS₂ and WS₂ of one or more layers. A change of insulator was 1.31 eV off (root mean square), where 0.5 was allowed and predicting no change gives 1.28. The values were 1.0 eV off, and the worst, one each of TiO₂ and ZnO, 2.5 eV. Three changes of channel on silica were 0.95 eV off, against 0.57. Six conduction edges by internal photoemission were from 0.4 eV too low to 1.4 eV too high. These figures are from before hydrogen was tethered to the anions in the melt. The channel's gap, which the barrier for electrons subtracts, is unchecked, as are the density, the permittivity and the bonds.", "properties": {}}, "caveats": ["The barriers rest on the dipoles of the film's faces, which the potential and the assumed amount of hydrogen set, and the standard errors leave that out. The potential feels no long-range field, and nothing keeps a film unpolarised. So a stack's barriers are for the film's middle, between faces whose own can differ by 2 eV. An insulator that is grown on a sheet may meet it quite differently, and its screening of the sheet's gap isn't included.", "A stack has a gap if r²SCAN gives it over 0.3 eV at its one k-point. The others are averaged in, and the mean is unsound if they are the majority.", "By our own rule, a cell is partly crystallised if its cations' strongest Bragg peak is over half a perfect crystal's. Glassy ones have 0.15 to 0.4 of it, and some lie between.", "The hybrid's gaps of these glasses can miss those of real films by about 2 eV either way. Silica's is 9.9 eV against a measured 8.9 (Afanas'ev and Stesmans, 2000).", "The quick quench leaves defects in some films, such as molecules of water, or silicon with under four anions."], "this_stack": {"electron_barrier_ev": -1.101, "hole_barrier_ev": 3.988, "r2scan_gap_at_one_k_point_ev": 0.657}, "mean_of_all_stacks": {"electron_barrier_ev": -0.38, "hole_barrier_ev": 3.267, "percent_with_a_gap": 100.0}, "partly_crystallised": false, "strongest_bragg_peak_of_the_cations": 0.182, "closest_pair_across_without_hydrogen": {"atoms": "Se–O", "angstrom": 2.89}, "hydrogens_on_no_anion": 0, "oxygens_with_two_or_more_hydrogens": 1, "quench_ps": 15.0, "structure_from_learned_potential": {"lattice_angstrom": [[11.46, 0.0, 0.0], [-5.73, 9.924, 0.0], [0.0, 0.0, 27.412]], "sites_fractional": [["Mo", 0.159, 0.6664, 0.0591], ["Se", 0.8257, 0.3326, 0.9982], ["Se", 0.8255, 0.3333, 0.1189], ["Mo", 0.3258, 0.9991, 0.0594], ["Se", 0.9924, 0.6662, 0.9985], ["Se", 0.9906, 0.6651, 0.1186], ["Mo", 0.159, 0.1665, 0.0591], ["Se", 0.8253, 0.8325, 0.9985], ["Se", 0.8258, 0.8335, 0.1195], ["Mo", 0.3266, 0.5002, 0.0594], ["Se", 0.9934, 0.1672, 0.9983], ["Se", 0.9919, 0.1664, 0.1192], ["Mo", 0.4939, 0.8329, 0.0585], ["Se", 0.1599, 0.5004, 0.9991], ["Se", 0.1589, 0.5001, 0.1195], ["Mo", 0.4942, 0.3329, 0.0601], ["Se", 0.1594, 0.9998, 0.9987], ["Se", 0.1583, 0.9998, 0.1189], ["Mo", 0.6592, 0.6662, 0.0592], ["Se", 0.3283, 0.3326, 0.0004], ["Se", 0.3256, 0.333, 0.1199], ["Mo", 0.8258, 0.9996, 0.0587], ["Se", 0.4922, 0.6649, 0.9984], ["Se", 0.4934, 0.6674, 0.1197], ["Mo", 0.6591, 0.1655, 0.0589], ["Se", 0.3259, 0.8329, 0.9987], ["Se", 0.3275, 0.8325, 0.1186], ["Mo", 0.8246, 0.4992, 0.0585], ["Se", 0.4918, 0.1661, 0.9993], ["Se", 0.4927, 0.1646, 0.12], ["Mo", 0.9915, 0.8327, 0.059], ["Se", 0.6578, 0.4987, 0.9986], ["Se", 0.6607, 0.5011, 0.1198], ["Mo", 0.9927, 0.3334, 0.0588], ["Se", 0.6597, 0.9999, 0.9981], ["Se", 0.6595, 0.999, 0.1192], ["O", 0.1801, 0.2116, 0.8283], ["Ga", 0.3994, 0.7155, 0.6146], ["Ga", 0.2616, 0.9666, 0.3339], ["Ga", 0.8499, 0.8573, 0.7805], ["Ga", 0.6055, 0.8246, 0.3418], ["Ga", 0.9236, 0.9638, 0.6889], ["O", 0.2733, 0.8565, 0.7335], ["Ga", 0.87, 0.3715, 0.4477], ["O", 0.0225, 0.7427, 0.6802], ["Ga", 0.514, 0.0847, 0.5367], ["O", 0.8579, 0.675, 0.2479], ["O", 0.9282, 0.0549, 0.4178], ["Ga", 0.3296, 0.4178, 0.59], ["Ga", 0.0777, 0.4929, 0.6128], ["O", 0.1496, 0.5841, 0.555], ["Ga", 0.2341, 0.0242, 0.6062], ["O", 0.7867, 0.4566, 0.4164], ["Ga", 0.6004, 0.2294, 0.8287], ["O", 0.4506, 0.1124, 0.7942], ["O", 0.7718, 0.1287, 0.6613], ["O", 0.3489, 0.7407, 0.416], ["O", 0.6028, 0.5055, 0.4665], ["O", 0.8246, 0.4782, 0.5068], ["O", 0.7884, 0.5018, 0.7203], ["Ga", 0.8042, 0.784, 0.2742], ["Ga", 0.5783, 0.8712, 0.5278], ["Ga", 0.9646, 0.7486, 0.6151], ["O", 0.0477, 0.4692, 0.463], ["O", 0.3925, 0.8277, 0.5686], ["O", 0.3978, 0.4876, 0.8262], ["O", 0.5118, 0.3174, 0.6739], ["Ga", 0.2172, 0.7644, 0.5466], ["O", 0.559, 0.5503, 0.7355], ["O", 0.9349, 0.2813, 0.7609], ["O", 0.1422, 0.8466, 0.5863], ["O", 0.1868, 0.081, 0.332], ["O", 0.403, 0.6704, 0.7385], ["Ga", 0.9755, 0.2084, 0.3737], ["O", 0.8196, 0.989, 0.8104], ["O", 0.9798, 0.9371, 0.2512], ["Ga", 0.2224, 0.7813, 0.4273], ["Ga", 0.5246, 0.3796, 0.5172], ["Ga", 0.5142, 0.456, 0.4067], ["O", 0.701, 0.1295, 0.8305], ["O", 0.8984, 0.829, 0.3432], ["O", 0.5027, 0.0586, 0.6801], ["Ga", 0.2017, 0.3892, 0.8507], ["O", 0.1222, 0.8188, 0.3037], ["Ga", 0.3944, 0.6424, 0.8064], ["Ga", 0.8692, 0.9178, 0.5702], ["O", 0.0721, 0.2493, 0.4984], ["O", 0.2376, 0.6357, 0.6504], ["O", 0.7564, 0.8598, 0.721], ["Ga", 0.7961, 0.1801, 0.5917], ["O", 0.6727, 0.6431, 0.6542], ["O", 0.8863, 0.7672, 0.4496], ["O", 0.8445, 0.7311, 0.5657], ["O", 0.148, 0.3761, 0.5867], ["Ga", 0.5601, 0.0912, 0.3465], ["Ga", 0.0808, 0.1966, 0.6151], ["O", 0.8124, 0.7009, 0.805], ["O", 0.5531, 0.1435, 0.4098], ["O", 0.3511, 0.3479, 0.5312], ["O", 0.3916, 0.2665, 0.4066], ["O", 0.354, 0.3957, 0.3184], ["Ga", 0.9028, 0.1049, 0.4816], ["O", 0.0158, 0.9402, 0.7423], ["Ga", 0.633, 0.9484, 0.8112], ["O", 0.161, 0.1177, 0.5773], ["O", 0.3248, 0.2756, 0.7552], ["Ga", 0.4424, 0.0089, 0.7457], ["O", 0.6742, 0.2658, 0.3195], ["O", 0.6817, 0.826, 0.5729], ["O", 0.6267, 0.4732, 0.5707], ["Ga", 0.2542, 0.6805, 0.7173], ["O", 0.4924, 0.6994, 0.5032], ["O", 0.9565, 0.9132, 0.6305], ["O", 0.5909, 0.255, 0.8929], ["O", 0.5389, 0.8116, 0.6598], ["Ga", 0.7317, 0.4317, 0.3514], ["O", 0.9657, 0.9766, 0.5108], ["O", 0.6347, 0.7598, 0.401], ["O", 0.9205, 0.3543, 0.5666], ["O", 0.9131, 0.3297, 0.3815], ["O", 0.6112, 0.4882, 0.3512], ["Ga", 0.5822, 0.7062, 0.7019], ["Ga", 0.0565, 0.8951, 0.4827], ["O", 0.6807, 0.8288, 0.2838], ["Ga", 0.5396, 0.197, 0.6383], ["O", 0.4303, 0.6866, 0.3284], ["O", 0.8801, 0.4659, 0.8188], ["Ga", 0.4608, 0.6868, 0.4399], ["Ga", 0.977, 0.721, 0.3454], ["O", 0.1545, 0.8016, 0.4886], ["Ga", 0.9242, 0.2453, 0.6974], ["O", 0.6402, 0.0463, 0.5634], ["Ga", 0.1892, 0.1865, 0.5132], ["Ga", 0.8001, 0.8692, 0.4286], ["O", 0.5775, 0.9612, 0.7487], ["O", 0.3969, 0.5209, 0.4099], ["O", 0.6336, 0.9892, 0.371], ["Ga", 0.796, 0.4462, 0.5718], ["O", 0.978, 0.407, 0.6674], ["O", 0.9106, 0.1048, 0.5818], ["Ga", 0.8804, 0.177, 0.8178], ["O", 0.4136, 0.1029, 0.5887], ["Ga", 0.0068, 0.0101, 0.3125], ["O", 0.251, 0.4046, 0.9138], ["O", 0.2078, 0.5422, 0.8188], ["Ga", 0.0264, 0.4612, 0.7982], ["O", 0.6918, 0.2782, 0.6021], ["O", 0.0623, 0.6739, 0.3941], ["Ga", 0.6164, 0.9847, 0.6825], ["Ga", 0.0684, 0.4083, 0.5207], ["O", 0.6119, 0.3927, 0.8021], ["O", 0.7244, 0.9465, 0.476], ["O", 0.1681, 0.5337, 0.3277], ["O", 0.0804, 0.5801, 0.741], ["Ga", 0.4714, 0.4196, 0.7844], ["Ga", 0.6418, 0.4942, 0.6897], ["Ga", 0.3896, 0.1196, 0.4389], ["O", 0.9391, 0.1186, 0.3174], ["Ga", 0.6522, 0.6501, 0.586], ["Ga", 0.1378, 0.8936, 0.7144], ["Ga", 0.2642, 0.246, 0.3606], ["O", 0.5134, 0.7935, 0.8379], ["O", 0.2695, 0.3077, 0.6444], ["Ga", 0.0356, 0.8085, 0.2423], ["O", 0.4198, 0.0136, 0.3063], ["Ga", 0.7887, 0.5365, 0.7913], ["O", 0.4952, 0.9663, 0.4862], ["Ga", 0.3256, 0.2393, 0.6924], ["O", 0.0136, 0.1518, 0.6801], ["O", 0.1656, 0.8298, 0.2007], ["O", 0.1592, 0.3116, 0.3816], ["O", 0.4537, 0.5906, 0.6], ["O", 0.0134, 0.3188, 0.8493], ["Ga", 0.2935, 0.5041, 0.3538], ["Ga", 0.6345, 0.0476, 0.4397], ["Ga", 0.9532, 0.554, 0.6918], ["O", 0.4977, 0.2121, 0.4979], ["O", 0.2393, 0.0516, 0.6746], ["O", 0.2738, 0.9548, 0.4021], ["O", 0.2153, 0.0689, 0.4752], ["Ga", 0.0261, 0.5084, 0.3608], ["O", 0.9222, 0.5636, 0.6177], ["O", 0.7949, 0.1928, 0.4681], ["O", 0.8998, 0.5408, 0.3253], ["Ga", 0.7916, 0.5788, 0.4636], ["H", 0.3685, 0.7169, 0.3192], ["H", 0.4522, 0.436, 0.3166], ["H", 0.2446, 0.852, 0.2198], ["H", 0.7341, 0.2745, 0.2934], ["H", 0.2212, 0.1808, 0.852], ["H", 0.347, 0.4647, 0.9143], ["H", 0.629, 0.2082, 0.9096], ["H", 0.2318, 0.224, 0.7954]]}, "structure_after_r2scan": {"lattice_angstrom": [[11.46, 0.0, 0.0], [-5.73, 9.924, 0.0], [0.0, 0.0, 27.412]], "sites_fractional": [["Mo", 0.1573, 0.6343, 0.0659], ["Se", 0.8237, 0.3006, 0.0048], ["Se", 0.8242, 0.3011, 0.1262], ["Mo", 0.3238, 0.9671, 0.0658], ["Se", 0.9905, 0.6344, 0.0051], ["Se", 0.9888, 0.6323, 0.1258], ["Mo", 0.1572, 0.1347, 0.0654], ["Se", 0.8239, 0.8007, 0.0054], ["Se", 0.8232, 0.8013, 0.1267], ["Mo", 0.3236, 0.4674, 0.0657], ["Se", 0.9909, 0.1349, 0.0047], ["Se", 0.9911, 0.135, 0.1263], ["Mo", 0.4919, 0.8009, 0.065], ["Se", 0.1573, 0.4684, 0.0052], ["Se", 0.1571, 0.4677, 0.1265], ["Mo", 0.4915, 0.301, 0.0663], ["Se", 0.1571, 0.9672, 0.0051], ["Se", 0.1576, 0.9693, 0.1259], ["Mo", 0.6569, 0.6336, 0.0659], ["Se", 0.3258, 0.3009, 0.0058], ["Se", 0.3237, 0.3008, 0.1265], ["Mo", 0.8245, 0.9683, 0.0657], ["Se", 0.4906, 0.633, 0.0047], ["Se", 0.4904, 0.6343, 0.1262], ["Mo", 0.6577, 0.1339, 0.0658], ["Se", 0.3239, 0.8007, 0.0049], ["Se", 0.3263, 0.8008, 0.1255], ["Mo", 0.823, 0.467, 0.0654], ["Se", 0.4908, 0.1339, 0.0058], ["Se", 0.4909, 0.1334, 0.1267], ["Mo", 0.9906, 0.8009, 0.066], ["Se", 0.6564, 0.4671, 0.005], ["Se", 0.6579, 0.4677, 0.1267], ["Mo", 0.991, 0.3014, 0.0655], ["Se", 0.6584, 0.9682, 0.0047], ["Se", 0.6574, 0.967, 0.1262], ["O", 0.1491, 0.2148, 0.8176], ["Ga", 0.3937, 0.7189, 0.6144], ["Ga", 0.2768, 0.9851, 0.3316], ["Ga", 0.8424, 0.8686, 0.7791], ["Ga", 0.6155, 0.8424, 0.3401], ["Ga", 0.9191, 0.9704, 0.6871], ["O", 0.267, 0.861, 0.7314], ["Ga", 0.8767, 0.3777, 0.4436], ["O", 0.0187, 0.7469, 0.6794], ["Ga", 0.5121, 0.1046, 0.5349], ["O", 0.854, 0.677, 0.2469], ["O", 0.9255, 0.0607, 0.4155], ["Ga", 0.3252, 0.4235, 0.5885], ["Ga", 0.0703, 0.4979, 0.6113], ["O", 0.1412, 0.5887, 0.5536], ["Ga", 0.2262, 0.0295, 0.6044], ["O", 0.7998, 0.4703, 0.4143], ["Ga", 0.5815, 0.2294, 0.828], ["O", 0.4382, 0.1165, 0.7902], ["O", 0.7647, 0.1361, 0.6592], ["O", 0.3856, 0.7712, 0.4169], ["O", 0.6137, 0.5224, 0.464], ["O", 0.8324, 0.4916, 0.507], ["O", 0.7837, 0.5075, 0.7197], ["Ga", 0.805, 0.7988, 0.2582], ["Ga", 0.5809, 0.8726, 0.5304], ["Ga", 0.9632, 0.7524, 0.6143], ["O", 0.0519, 0.4736, 0.4618], ["O", 0.3936, 0.8266, 0.5649], ["O", 0.3878, 0.4893, 0.8252], ["O", 0.5082, 0.3233, 0.6722], ["Ga", 0.2169, 0.7699, 0.545], ["O", 0.5498, 0.5533, 0.7339], ["O", 0.9185, 0.2886, 0.7594], ["O", 0.1401, 0.8507, 0.5852], ["O", 0.2001, 0.0968, 0.3283], ["O", 0.3962, 0.6742, 0.7381], ["Ga", 0.9906, 0.2208, 0.3727], ["O", 0.812, 0.9999, 0.8088], ["O", 0.9893, 0.9382, 0.2495], ["Ga", 0.2539, 0.807, 0.4282], ["Ga", 0.5243, 0.4006, 0.5151], ["Ga", 0.5258, 0.4614, 0.4043], ["O", 0.6885, 0.1375, 0.8297], ["O", 0.9314, 0.8586, 0.3517], ["O", 0.4973, 0.0617, 0.6772], ["Ga", 0.1918, 0.392, 0.8505], ["O", 0.1315, 0.8343, 0.3052], ["Ga", 0.3874, 0.6459, 0.8064], ["Ga", 0.8711, 0.9232, 0.5689], ["O", 0.0589, 0.2448, 0.4974], ["O", 0.2319, 0.6419, 0.6492], ["O", 0.7504, 0.8708, 0.7187], ["Ga", 0.7876, 0.1808, 0.5892], ["O", 0.6708, 0.651, 0.6545], ["O", 0.9053, 0.7726, 0.4451], ["O", 0.8424, 0.7368, 0.5658], ["O", 0.143, 0.3813, 0.5849], ["Ga", 0.5777, 0.1142, 0.3425], ["Ga", 0.0753, 0.2014, 0.613], ["O", 0.7936, 0.707, 0.8013], ["O", 0.572, 0.1685, 0.4054], ["O", 0.3469, 0.359, 0.5286], ["O", 0.4004, 0.2745, 0.4075], ["O", 0.3642, 0.4036, 0.3177], ["Ga", 0.887, 0.0964, 0.4787], ["O", 0.0083, 0.9445, 0.7408], ["Ga", 0.6253, 0.9569, 0.8108], ["O", 0.1535, 0.1216, 0.574], ["O", 0.319, 0.2826, 0.7527], ["Ga", 0.4355, 0.0138, 0.7427], ["O", 0.7095, 0.2842, 0.316], ["O", 0.6836, 0.8351, 0.5752], ["O", 0.6236, 0.4834, 0.57], ["Ga", 0.2492, 0.6859, 0.7163], ["O", 0.5004, 0.7028, 0.5036], ["O", 0.959, 0.9212, 0.6296], ["O", 0.5507, 0.2593, 0.8891], ["O", 0.5323, 0.8161, 0.6593], ["Ga", 0.7498, 0.4468, 0.348], ["O", 0.9539, 0.9728, 0.5075], ["O", 0.6584, 0.7789, 0.3971], ["O", 0.9139, 0.3559, 0.5659], ["O", 0.929, 0.3438, 0.3777], ["O", 0.6215, 0.4922, 0.3486], ["Ga", 0.5766, 0.7112, 0.7013], ["Ga", 0.063, 0.9046, 0.4816], ["O", 0.7109, 0.8613, 0.2852], ["Ga", 0.5332, 0.2015, 0.6365], ["O", 0.4483, 0.6967, 0.3233], ["O", 0.8852, 0.4931, 0.8198], ["Ga", 0.4918, 0.7059, 0.4389], ["Ga", 0.0014, 0.7415, 0.352], ["O", 0.1662, 0.8152, 0.4872], ["Ga", 0.9173, 0.2509, 0.6964], ["O", 0.6303, 0.0513, 0.5587], ["Ga", 0.1871, 0.1957, 0.5101], ["Ga", 0.8416, 0.8733, 0.4069], ["O", 0.5719, 0.9691, 0.7476], ["O", 0.4191, 0.5401, 0.4073], ["O", 0.6387, 0.0025, 0.3676], ["Ga", 0.7916, 0.4504, 0.5704], ["O", 0.9743, 0.413, 0.6666], ["O", 0.9033, 0.1064, 0.5814], ["Ga", 0.8696, 0.188, 0.817], ["O", 0.4058, 0.109, 0.5873], ["Ga", 0.02, 0.0219, 0.3086], ["O", 0.227, 0.3596, 0.9109], ["O", 0.2031, 0.5506, 0.8207], ["Ga", 0.022, 0.4728, 0.7995], ["O", 0.6814, 0.2796, 0.5979], ["O", 0.0935, 0.6905, 0.3953], ["Ga", 0.6131, 0.9895, 0.6819], ["Ga", 0.0611, 0.4072, 0.5199], ["O", 0.6058, 0.397, 0.7998], ["O", 0.6972, 0.958, 0.4757], ["O", 0.1861, 0.5464, 0.3271], ["O", 0.0769, 0.5846, 0.7406], ["Ga", 0.4639, 0.4234, 0.7838], ["Ga", 0.6372, 0.5, 0.6894], ["Ga", 0.4081, 0.1267, 0.44], ["O", 0.9577, 0.1341, 0.3156], ["Ga", 0.6508, 0.6576, 0.5866], ["Ga", 0.1322, 0.8994, 0.7131], ["Ga", 0.2753, 0.2552, 0.3611], ["O", 0.5073, 0.7996, 0.8358], ["O", 0.2636, 0.3089, 0.6417], ["Ga", 0.0371, 0.7985, 0.244], ["O", 0.4353, 0.0415, 0.3031], ["Ga", 0.7807, 0.5451, 0.7909], ["O", 0.4632, 0.0033, 0.4778], ["Ga", 0.3219, 0.2445, 0.6904], ["O", 0.007, 0.1581, 0.6784], ["O", 0.159, 0.7903, 0.2064], ["O", 0.173, 0.3233, 0.383], ["O", 0.4499, 0.5952, 0.6007], ["O", 0.0034, 0.3313, 0.8476], ["Ga", 0.3119, 0.5174, 0.3526], ["Ga", 0.6291, 0.056, 0.4385], ["Ga", 0.9486, 0.5583, 0.6918], ["O", 0.509, 0.2403, 0.4976], ["O", 0.2334, 0.0566, 0.6731], ["O", 0.2872, 0.9705, 0.3994], ["O", 0.2156, 0.0772, 0.4741], ["Ga", 0.0473, 0.5264, 0.3613], ["O", 0.9156, 0.5662, 0.6173], ["O", 0.7967, 0.2025, 0.4645], ["O", 0.9223, 0.5659, 0.3272], ["Ga", 0.8008, 0.5878, 0.4625], ["H", 0.3862, 0.7205, 0.3086], ["H", 0.4612, 0.4414, 0.313], ["H", 0.2447, 0.8318, 0.223], ["H", 0.7951, 0.2872, 0.3118], ["H", 0.1686, 0.1652, 0.8417], ["H", 0.3226, 0.3955, 0.9146], ["H", 0.5565, 0.2003, 0.9128], ["H", 0.2123, 0.2306, 0.7879]]}, "definitions": "The barrier for holes is the channel's valence edge less the insulator's, and that for electrons is the insulator's conduction edge less the channel's. By our own rule, the glass's valence edge passes over one filled level for every 20 anions, which in oxides usually puts it 0.2 to 0.7 eV under the highest, and with nitrogen can put it further. Its conduction edge passes over up to as many empty levels that are spread over fewer than ten atoms.", "run_times": ["r²SCAN and HSE06 on the channel in our DFT code, 2 runs (3 to 12 atoms): 10 to 58 s each on 16 vCPUs (AMD EPYC).", "melt, quench and vibrations of the glass with PET-MAD, 6 runs (125 atoms): 2,142 to 2,286 s each on 4 vCPUs (AMD EPYC).", "r²SCAN relaxation of the glass in our DFT code, 6 runs (125 atoms): 135 to 645 s each on 16 vCPUs (AMD EPYC, Intel Xeon).", "levels of the glass in our DFT code, once with HSE06 and twice with dielectric-dependent PBE0, 6 runs (125 atoms): 434 to 827 s each on 16 vCPUs (AMD EPYC).", "melt and quench of the film with PET-MAD, 16 runs (157 atoms): 2,646 to 3,785 s each on 4 vCPUs (AMD EPYC).", "relaxation of the sheet on the film with PET-MAD and D3, 16 runs (193 atoms): 427 to 853 s each on 4 vCPUs (AMD EPYC, Intel Xeon).", "r²SCAN+rVV10 relaxation of the stack in our DFT code, 15 runs (193 atoms): 81 to 171 s each on 16 vCPUs (AMD EPYC, Intel Xeon).", "r²SCAN+rVV10 relaxation of the stack in our DFT code, with no result as it stopped with an error, 2 runs: 254 to 719 s each on 16 vCPUs (AMD EPYC, Intel Xeon)."]}